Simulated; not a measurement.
{"formula": "Sr4TeS3", "space_group": "R-3m", "property": "phonon spectrum", "method": {"name": "harmonic phonons by finite displacements in r²SCAN+rVV10", "program": "The DFT code for the forces and phonopy 4.13 for the interpolation, with our own scripts for the force constants and sums", "known_error": "In our tests of r²SCAN on insulators without moments, the highest optical frequency at Γ, without any longitudinal shift, was typically 1.3% from the measured one (91 crystals) and the entropy at 298 K 1.2% (62), with nine in ten within about 6 and 4%, but one soft polar mode was 30% too low."}, "notes": ["The force constants are from frozen waves at 4 distinct wavevectors, on a superlattice that is at least 8 Å across.", "The LO–TO splitting is from Born charges and ε∞ found by perturbation theory with r²SCAN.", "The optical frequencies at Γ are without the shift of the longitudinal modes.", "On a superlattice under 10 Å across the displacements may be off by 5% or more, since it has few of the long waves on which they rest.", "The sums over the modes are given whether or not the crystal survives to each temperature, and leave out anharmonicity and thermal expansion.", "An instability between the calculated wavevectors could be missed, as could a weak one to a uniform strain.", "The Debye temperature is that of a Debye spectrum with the same mean frequency, and can lie far from the usual one, which rests on the sound waves.", "The dispersion's lines are in the reciprocal axes of the conventional cell, and run from Γ up to the wave that doubles the primitive cell. A point with * is interpolated, which is least sure for the lowest branches, and can make a real mode imaginary. At ζ = 0 the longitudinal modes have their shift for that direction. On a superlattice under 10 Å across, a low mode with * can be off by half or more, as one was in our test of HfVGe.", "Wavevectors q are in the reciprocal axes of the conventional cell.", "The values leave out spin–orbit coupling.", "The remaining notes are on the crystal's structure and ground state.", "The gap in r²SCAN+rVV10 is typically 20 to 30% too narrow, by our tests.", "With spin–orbit coupling a gap in r²SCAN+rVV10 is usually too narrow, so it needn't be nearer the real one than the gap without."], "structure": {"cell": {"a": 4.357, "c": 42.986}, "sites": [["Sr", "6c", 0, 0, 0.127], ["Sr", "6c", 0, 0, 0.3812], ["Te", "3a", 0, 0, 0], ["S", "3b", 0, 0, 0.5], ["S", "6c", 0, 0, 0.2459]], "relaxed_in": "r²SCAN+rVV10", "starting_structure": "a calculated one from the Alexandria database"}, "values": {"has_imaginary_modes": false, "highest_frequency_cm-1": 275, "optical_frequencies_at_gamma_cm-1": [64, 64, 72, 72, 93, 104, 104, 109, 119, 119, 158, 173, 181, 181, 184, 184, 186, 186, 202, 252, 264], "highest_longitudinal_frequency_at_gamma_cm-1": 275, "frequencies_at_zone_boundary_cm-1": {"q = (0, 0, 3/2)": [34, 34, 39, 39, 47, 56, 90, 90, 96, 96, 121, 121, 137, 152, 181, 181, 184, 184, 185, 186, 186, 250, 264, 274], "q = (1/2, 0, 1/2)": [65, 72, 90, 92, 97, 98, 103, 108, 111, 126, 132, 138, 144, 160, 169, 184, 184, 187, 191, 194, 195, 216, 225, 241], "q = (0, 1/2, 1)": [65, 69, 88, 93, 96, 104, 104, 107, 114, 126, 128, 139, 144, 154, 174, 184, 184, 187, 191, 193, 194, 215, 228, 240]}, "dispersion_cm-1": {"(ζ, 0, 0)": {"ζ = 0": [0, 0, 0, 64, 65, 72, 72, 93, 104, 104, 109, 119, 123, 158, 173, 181, 184, 184, 185, 186, 202, 252, 263, 264], "ζ = 3/8*": [63, 66, 85, 89, 93, 95, 102, 109, 116, 125, 132, 136, 142, 153, 163, 182, 183, 187, 191, 193, 201, 216, 228, 248], "ζ = 3/4*": [56, 57, 67, 74, 84, 91, 99, 102, 108, 120, 123, 130, 141, 149, 157, 180, 183, 186, 191, 194, 212, 220, 236, 259], "ζ = 9/8*": [34, 37, 48, 60, 67, 82, 83, 94, 98, 101, 120, 127, 132, 154, 167, 180, 183, 184, 188, 191, 208, 241, 254, 262], "ζ = 3/2": [65, 69, 88, 93, 96, 104, 104, 107, 114, 126, 128, 139, 144, 154, 174, 184, 184, 187, 191, 193, 194, 215, 228, 240]}, "(ζ, ζ, 0)": {"ζ = 0": [0, 0, 0, 64, 65, 72, 72, 93, 104, 104, 109, 119, 123, 158, 173, 181, 184, 184, 185, 186, 202, 252, 263, 264], "ζ = 1/6*": [60, 69, 71, 81, 87, 91, 101, 107, 112, 121, 130, 137, 137, 148, 153, 179, 186, 187, 191, 195, 207, 220, 232, 253], "ζ = 1/4*": [71, 76, 82, 98, 98, 101, 113, 114, 119, 122, 137, 138, 143, 149, 151, 180, 189, 190, 194, 199, 203, 214, 222, 233], "ζ = 1/3*": [76, 77, 80, 100, 102, 108, 112, 115, 128, 132, 138, 140, 142, 146, 148, 184, 187, 187, 204, 205, 207, 213, 214, 214], "ζ = 1/2": [65, 69, 88, 93, 96, 104, 104, 107, 114, 126, 128, 139, 144, 154, 174, 184, 184, 187, 191, 193, 194, 215, 228, 240]}, "(0, 0, ζ)": {"ζ = 0": [0, 0, 0, 64, 64, 72, 72, 94, 104, 104, 109, 119, 119, 173, 175, 181, 181, 184, 184, 186, 186, 250, 264, 275], "ζ = 3/8*": [9, 9, 13, 60, 60, 76, 76, 87, 103, 103, 114, 120, 120, 169, 179, 181, 181, 184, 184, 186, 186, 250, 264, 275], "ζ = 3/4*": [18, 18, 26, 53, 53, 77, 82, 82, 101, 101, 120, 120, 124, 162, 181, 181, 182, 184, 184, 186, 186, 250, 264, 275], "ζ = 9/8*": [27, 27, 38, 45, 45, 65, 87, 87, 98, 98, 120, 120, 132, 156, 181, 181, 184, 184, 185, 186, 186, 250, 264, 274], "ζ = 3/2": [34, 34, 39, 39, 47, 56, 90, 90, 96, 96, 121, 121, 137, 152, 181, 181, 184, 184, 185, 186, 186, 250, 264, 274]}}, "density_of_states": {"bin_width_cm-1": 20, "percent_of_modes": [0, 1, 3, 9, 13, 13, 13, 10, 3, 20, 8, 5, 3, 1]}, "mean_frequency_cm-1": 145, "mean_frequency_by_element_cm-1": {"Sr": 119, "Te": 100, "S": 194}, "debye_temperature_of_the_mean_frequency_K": 277, "widest_gap_cm-1": 0, "zero_point_energy_meV_per_atom": 26.9, "vibrational_free_energy_meV_per_atom": {"50 K": 26, "100 K": 22, "200 K": 0, "298 K": -32, "600 K": -176, "1000 K": -426}, "vibrational_entropy_J_per_K_mol_atoms": {"50 K": 4.0, "100 K": 13.1, "200 K": 27.2, "298 K": 36.5, "600 K": 53.5, "1000 K": 66.2}, "isochoric_heat_capacity_J_per_K_mol_atoms": {"50 K": 8.5, "100 K": 17.4, "200 K": 22.6, "298 K": 23.8, "600 K": 24.7, "1000 K": 24.8}, "isochoric_specific_heat_at_298_K_J_per_g_K": 0.332, "mean_on_site_force_constant_N_per_m": {"Sr": 80, "Te": 85, "S": 74}, "rms_displacement_along_one_axis_at_298_K_Å": {"Sr": 0.093, "Te": 0.094, "S": 0.094}, "rms_displacement_along_one_axis_at_0_K_Å": {"Sr": 0.043, "Te": 0.039, "S": 0.054}, "rms_displacement_by_axis_at_298_K_Å": {"Sr": {"c": 0.094, "perpendicular to c": 0.093}, "Te": {"c": 0.091, "perpendicular to c": 0.096}, "S": {"c": 0.095, "perpendicular to c": 0.094}}}, "ground_state": {"method": "r²SCAN+rVV10", "program": "dft", "energy_above_hull_meV_per_atom": 31, "magnetic_order": "none"}, "notes_on_the_results": {"notes": ["The zone's boundary is listed only where a wave doubles the cell. The softest mode there has 51% of its kinetic energy on Sr and 41% on Te, and moves the atoms mostly perpendicular to c. Te moves furthest.", "The spectrum has no gap wider than 6 cm⁻¹."]}, "run_times": {"this_property": ["r²SCAN+rVV10 single point (8 atoms, 128 k-points): 14 s on 4 vCPUs (Intel Xeon).", "r²SCAN+rVV10 single point, 33 runs: from 9 s (8 atoms, 128 k-points) to 21 s (16 atoms, 64 k-points) on 16 vCPUs (AMD EPYC), summing to 8.2 min.", "r²SCAN DFPT permittivity and Born charges with their ground state (8 atoms, 100 k-points, further k-points of its own for the field's response): 15 s on 16 vCPUs (AMD EPYC).", "phonopy, phonon spectrum and thermal properties from given force constants (8 atoms): 1 s on 4 vCPUs (AMD EPYC).", "phonopy, phonon density of states from given force constants (8 atoms): 1 s on 4 vCPUs (AMD EPYC).", "phonopy, phonon dispersion from given force constants (8 atoms): 1 s on 4 vCPUs (AMD EPYC).", "Together these used 2.3 vCPU-hours."]}}